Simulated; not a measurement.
{"formula": "CuAuGa2Se4", "space_group": "I-42m", "property": "Mössbauer parameters", "of": {"nucleus": "197Au"}, "method": {"name": "r²SCAN", "program": "dft", "known_error": "Those of linear gold(I) were 11 to 38% too small, and those of square-planar gold(III) up to 1.9 mm/s off, most of all where the measured one is near zero."}, "notes": ["Spin–orbit coupling is left out, which can move the gradients at and beside Au. In our tests it moved some heavy elements' by next to nothing, and Bi's in Bi₂Se₃ by over half.", "The line was fitted to shifts from −1.47 to +2.45 mm/s, so one outside that range may be further off.", "The remaining notes are on the crystal's structure and ground state.", "r²SCAN puts Cu's and Ag's filled d levels too high, so such a compound's gap is typically 0.6 to 1.1 eV too narrow, and can close."], "values": {"sites": {"Au": {"isomer_shift_mm_per_s": null, "quadrupole_splitting_mm_per_s": -0.49, "Vzz_1e21_V_per_m2": -4.6, "asymmetry": 0, "Vzz_axis": "along c"}}}, "structure": {"cell": {"a": 5.638, "c": 11.652}, "sites": [["Cu", "2a", 0, 0, 0], ["Au", "2b", 0, 0, 0.5], ["Ga", "4d", 0, 0.5, 0.25], ["Se", "8i", 0.2357, 0.2357, 0.1278]], "relaxed_in": "r²SCAN", "starting_structure": "a calculated one from the Alexandria database"}, "ground_state": {"method": "r²SCAN", "program": "dft", "energy_above_hull_meV_per_atom": 68, "magnetic_order": "none"}, "notes_on_the_results": {"notes": ["The parameters are for atoms at rest. Velocities are for the γ ray of 77.3 keV. The splitting has the sign of eQVzz, for the ground level's tabulated quadrupole moment Q of +547 mb (Stone, IAEA, INDC(NDS)-0833, 2021).", "At Au the isomer shift comes out as −1.97 mm/s.", "By Löwdin's projections in the DFT code, Au's d orbitals hold 9.80 electrons, and dxy + dx²−y² − (dxz + dyz)/2 − dz² is −0.02, with z along the axis of Vzz. These counts move charge from anions to cations, so they compare only between sites with like neighbours, and to about 0.03 electron. A positive imbalance makes Vzz more positive, but uneven p orbitals, which aren't counted, often outweigh it.", "The isomer shift is against a source in Pt, from the density at the nucleus by a straight line that is fitted to the measured shifts of 12 sites. It misses those by nearly a fifth of their range, so the shift isn't given as a value."]}, "run_times": {"this_property": ["r²SCAN single point with electric field gradients (8 atoms, 2,304 k-points): 2.3 min on 4 vCPUs (Intel Xeon).", "r²SCAN single point with electric field gradients on a coarser k-mesh as a check (8 atoms, 1,024 k-points): 40 s on 4 vCPUs (Intel Xeon).", "r²SCAN single point (8 atoms, 600 k-points): 40 s on 4 vCPUs (AMD EPYC).", "Together these used 15 vCPU-minutes."]}}